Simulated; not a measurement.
{"formula": "BeS", "space_group": "F-43m", "property": "self-trapping of a carrier as a small polaron", "of": {"carrier": "hole"}, "method": {"name": "r²SCAN supercell at one k-point, searched from several distortions in PBEsol, with the carrier's self-interaction avoided by taking its energy from an orbital of the distorted, neutral cell and its forces from a run with a twentieth of it", "program": "VASP 6.6.1, with our DFT code for the permittivities", "known_error": "In 34 cases in oxides and halides, of which only three were free holes, it agreed with measurement on whether a carrier traps itself."}, "notes": ["A starting distortion around a single atom was calculated for S, and for no other element.", "The remaining notes are on the crystal's structure and ground state.", "The gap in r²SCAN is typically 20 to 30% too narrow, by our tests."], "structure": {"cell": {"a": 4.869}, "sites": [["Be", "4a", 0, 0, 0], ["S", "4c", 0.25, 0.25, 0.25]], "relaxed_in": "r²SCAN", "starting_structure": "a measured one from the Crystallography Open Database"}, "values": {"trapping_energy_eV": 0.0}, "ground_state": {"method": "r²SCAN", "program": "our DFT code", "energy_above_hull_meV_per_atom": 0, "magnetic_order": "none"}, "notes_on_the_results": {"notes": ["The supercell has 54 atoms, and its images lie 10.3 Å apart. In that cell, at one mean-value k-point, away from Γ, VASP relaxed two starting distortions with PBEsol, in which none bound the hole, and then the likeliest of them with r²SCAN. In r²SCAN, at that k-point, the undistorted cell's highest filled orbital is 89% on S and 11% on Be, counting only what lies within spheres about the atoms.", "No self-trapped hole was found. From the likeliest starting structure it spread too far to count as localised in both functionals, even when the forces that it exerts on the atoms were artificially increased. So the trapping energy is given as 0. A large polaron, wider than the cell, isn't ruled out."]}, "run_times": {"this_property": ["Our DFT code, r²SCAN single point (2 atoms, 7×7×7 k-mesh): 1 s on 4 vCPUs (Intel Xeon).", "Our DFT code, r²SCAN DFPT Γ-point phonons, permittivity and Born charges with their ground state (2 atoms, 7×7×7 k-mesh, 8×8×8 k-mesh for the field's response in a reduced basis): 19 s on 4 vCPUs (AMD EPYC).", "pydefect, finite-size charge corrections: 4 s on 4 vCPUs (AMD EPYC)."]}}